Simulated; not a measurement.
{"formula": "CsNdO2", "space_group": "P6_3/mmc", "property": "phonon spectrum", "method": {"name": "harmonic phonons by finite displacements in r²SCAN", "program": "Our DFT code for the forces and phonopy 4.13 for the interpolation, with our own scripts for the force constants and sums", "known_error": "In our tests of r²SCAN on insulators without moments, the highest optical frequency at Γ, without any longitudinal shift, was typically 1.3% from the measured one (91 crystals) and the entropy at 298 K 1.2% (62), with nine in ten within about 6 and 4%, but one soft polar mode was 30% too low."}, "notes": ["The force constants are from frozen waves at 8 distinct wavevectors, on a superlattice that is at least 14 Å across.", "The LO–TO splitting is from Born charges and ε∞ found by perturbation theory in our DFT code with r²SCAN.", "The optical frequencies at Γ are without the shift of the longitudinal modes.", "The sums over the modes are given whether or not the crystal survives to each temperature, and leave out anharmonicity and thermal expansion.", "The sums also lack the part of the 4f electrons that are held in the core.", "An instability between the calculated wavevectors could be missed, as could a weak one to a uniform strain.", "The Debye temperature is that of a Debye spectrum with the same mean frequency, and can lie far from the usual one, which rests on the sound waves.", "The dispersion's lines are in the reciprocal axes of the conventional cell, and run from Γ up to the wave that doubles the primitive cell. A point with * is interpolated, which is least sure for the lowest branches, and can make a real mode imaginary. At ζ = 0 the longitudinal modes have their shift for that direction.", "Our tests of these vibrations against measurement had no crystal with a partly filled 4f shell in the core.", "The remaining notes are on the crystal's structure and ground state.", "Nd is calculated as trivalent, with its 4f electrons held in the core, so their moment and levels are left out. Its PAW file is pslibrary's, regenerated with an added f projector that was set by agreement with VASP.", "The gap in r²SCAN is usually too narrow, but the 4f levels that are left out, above all Pr's and Tb's, can really lie inside a wide gap, and make the real one narrower still."], "caution": "The crystal's structure or ground state is in some doubt; see the notes after the results.", "structure": {"cell": {"a": 3.684, "c": 13.791}, "sites": [["Cs", "2c", "1/3", "2/3", 0.25], ["Nd", "2a", 0, 0, 0], ["O", "4f", "1/3", "2/3", 0.5855]], "relaxed_in": "r²SCAN", "starting_structure": "a measured one from the Crystallography Open Database"}, "values": {"has_imaginary_modes": false, "highest_frequency_cm-1": 473, "optical_frequencies_at_gamma_cm-1": [35, 35, 44, 44, 57, 57, 93, 104, 113, 200, 200, 202, 202, 283, 328, 328, 329, 329, 440, 441, 451], "highest_longitudinal_frequency_at_gamma_cm-1": 456, "frequencies_at_zone_boundary_cm-1": {"A": [21, 21, 21, 21, 53, 53, 53, 53, 53, 53, 131, 131, 201, 201, 201, 201, 329, 329, 329, 329, 441, 441, 451, 451], "M": [58, 68, 68, 69, 93, 104, 106, 106, 117, 125, 185, 192, 246, 252, 254, 282, 287, 295, 304, 308, 321, 324, 455, 467], "L": [63, 63, 68, 68, 98, 98, 106, 106, 122, 122, 189, 189, 249, 249, 268, 268, 290, 290, 306, 306, 322, 322, 461, 461]}, "dispersion_cm-1": {"(ζ, 0, 0)": {"ζ = 0": [0, 0, 0, 35, 35, 44, 44, 57, 57, 93, 104, 113, 200, 200, 202, 283, 328, 328, 329, 329, 440, 441, 451, 456], "ζ = 1/8*": [22, 36, 48, 56, 57, 59, 65, 74, 87, 93, 99, 114, 211, 211, 263, 268, 298, 323, 324, 333, 409, 428, 443, 468], "ζ = 1/4": [42, 55, 57, 74, 76, 84, 85, 89, 107, 114, 144, 146, 227, 229, 246, 258, 290, 315, 317, 333, 359, 382, 456, 473], "ζ = 3/8*": [55, 65, 65, 68, 89, 100, 101, 110, 110, 122, 178, 180, 238, 242, 246, 258, 290, 309, 312, 313, 328, 342, 459, 470], "ζ = 1/2": [58, 68, 68, 69, 93, 104, 106, 106, 117, 125, 185, 192, 246, 252, 254, 282, 287, 295, 304, 308, 321, 324, 455, 467]}, "(ζ, ζ, 0)": {"ζ = 0": [0, 0, 0, 35, 35, 44, 44, 57, 57, 93, 104, 113, 200, 200, 202, 283, 328, 328, 329, 329, 440, 441, 451, 456], "ζ = 1/6*": [46, 63, 65, 72, 78, 95, 98, 100, 112, 114, 156, 158, 240, 240, 249, 251, 290, 307, 316, 330, 350, 372, 454, 465], "ζ = 1/4": [59, 64, 80, 83, 90, 107, 107, 117, 136, 137, 186, 187, 236, 240, 272, 276, 288, 296, 318, 318, 324, 340, 448, 451], "ζ = 1/3*": [63, 63, 83, 100, 100, 100, 101, 114, 173, 173, 173, 173, 242, 251, 277, 277, 282, 282, 317, 317, 334, 334, 442, 445], "ζ = 1/2": [58, 68, 68, 69, 93, 104, 106, 106, 117, 125, 185, 192, 246, 252, 254, 282, 287, 295, 304, 308, 321, 324, 455, 467]}, "(0, 0, ζ)": {"ζ = 0": [0, 0, 0, 35, 35, 44, 44, 57, 57, 93, 104, 142, 200, 200, 202, 202, 328, 328, 329, 329, 440, 441, 451, 451], "ζ = 1/8*": [5, 5, 13, 33, 33, 45, 45, 56, 56, 87, 110, 142, 200, 200, 202, 202, 328, 328, 329, 329, 440, 441, 451, 451], "ζ = 1/4*": [10, 10, 27, 30, 30, 48, 48, 56, 56, 76, 118, 140, 200, 200, 201, 201, 328, 328, 329, 329, 440, 441, 451, 451], "ζ = 3/8*": [16, 16, 25, 25, 40, 50, 50, 54, 54, 65, 125, 136, 200, 200, 201, 201, 328, 328, 329, 329, 440, 441, 451, 451], "ζ = 1/2": [21, 21, 21, 21, 53, 53, 53, 53, 53, 53, 131, 131, 201, 201, 201, 201, 329, 329, 329, 329, 441, 441, 451, 451]}}, "density_of_states": {"bin_width_cm-1": 25, "percent_of_modes": [0, 2, 14, 11, 13, 2, 2, 5, 1, 8, 7, 6, 11, 6, 1, 1, 1, 2, 7]}, "mean_frequency_cm-1": 210, "mean_frequency_by_element_cm-1": {"Cs": 79, "Nd": 134, "O": 313}, "debye_temperature_of_the_mean_frequency_K": 403, "widest_gap_cm-1": 8, "branch_groups": [{"branches": 12, "range_cm-1": [0, 192], "kinetic_energy_percent": {"Cs": 50, "Nd": 46}}, {"branches": 12, "range_cm-1": [200, 473], "kinetic_energy_percent": {"O": 96}}], "zero_point_energy_meV_per_atom": 39.1, "vibrational_free_energy_meV_per_atom": {"50 K": 38, "100 K": 34, "200 K": 17, "298 K": -11, "600 K": -137, "1000 K": -363}, "vibrational_entropy_J_per_K_mol_atoms": {"50 K": 4.1, "100 K": 11.1, "200 K": 22.8, "298 K": 31.3, "600 K": 47.8, "1000 K": 60.3}, "isochoric_heat_capacity_J_per_K_mol_atoms": {"50 K": 7.1, "100 K": 13.5, "200 K": 20.0, "298 K": 22.4, "600 K": 24.3, "1000 K": 24.7}, "isochoric_specific_heat_at_298_K_J_per_g_K": 0.29, "mean_on_site_force_constant_N_per_m": {"Cs": 55, "Nd": 187, "O": 99}, "rms_displacement_along_one_axis_at_298_K_Å": {"Cs": 0.109, "Nd": 0.076, "O": 0.092}, "rms_displacement_along_one_axis_at_0_K_Å": {"Cs": 0.042, "Nd": 0.033, "O": 0.061}, "rms_displacement_by_axis_at_298_K_Å": {"Cs": {"c": 0.12, "perpendicular to c": 0.102}, "Nd": {"c": 0.088, "perpendicular to c": 0.069}, "O": {"c": 0.096, "perpendicular to c": 0.089}}}, "ground_state": {"method": "r²SCAN", "program": "our DFT code", "energy_above_hull_meV_per_atom": 0, "magnetic_order_without_4f_moments": "none"}, "notes_on_the_results": {"notes": ["The zone's boundary is listed only where a wave doubles the cell. The softest mode there has 52% of its kinetic energy on Nd, 37% on Cs and 11% on O, and moves the atoms mostly perpendicular to c.", "The remaining notes are on the crystal's structure and ground state.", "Only estimates put some other structures of this formula higher, so one may still be lower. They rest partly on a stored DFT result in VASP's r²SCAN, shifted by a fit to the scale of our DFT code's r²SCAN, and partly on a structure that a learned potential relaxed, and DFT didn't."]}, "run_times": {"this_property": ["Our DFT code, r²SCAN single point, 7 runs (8 atoms, 128 k-points): 10 to 29 s each on 4 vCPUs (AMD EPYC), summing to 2.5 min.", "Our DFT code, r²SCAN single point, 29 runs: from 12 s (16 atoms, 64 k-points) to 48 s (32 atoms, 32 k-points) on 16 vCPUs (AMD EPYC), summing to 13 min.", "Our DFT code, r²SCAN DFPT permittivity and Born charges with their ground state (8 atoms, 72 k-points, 72-point k-mesh for the field's response in a reduced basis, 200-point k-mesh for the sum of the electric susceptibility): 83 s on 4 vCPUs (AMD EPYC).", "phonopy, phonon spectrum and thermal properties from given force constants (8 atoms): 2 s on 4 vCPUs (Intel Xeon).", "phonopy, phonon density of states from given force constants (8 atoms): 2 s on 4 vCPUs (Intel Xeon).", "phonopy, phonon dispersion from given force constants (8 atoms): 2 s on 4 vCPUs (Intel Xeon).", "Together these used 3.8 vCPU-hours."]}}